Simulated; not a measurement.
{"formula": "TaNb14Pt", "space_group": "Cmmm", "property": "orbital make-up of the electronic states", "method": {"name": "r²SCAN, with Löwdin's projections of the states", "program": "our DFT code", "known_error": "In our tests on 61 crystals, our DFT code and VASP agreed within 0.05 eV on a centre and 1 point on a share nine times in ten, but another choice of orbitals often changes a share by 10 to 60% of itself, and typically moves a centre by 0.1 eV, or by 0.3 for an early metal's d and 0.7 for a metal's p."}, "notes": ["Our DFT code projects the states on free atoms' orbitals, made orthogonal by Löwdin's method, and our own script averages over energy, so counts and shares are approximate.", "A shell's centre is the mean energy of the middle 80% of its filled states, over all its element's atoms, and its marks are the means around their 10% and 90% points. Its count includes its share of the bonds, so a formally empty shell has one too.", "Energies are from the Fermi level, and states are counted down to −12 eV, or −17 for Ta 5d and Nb 4d. A shell may have gaps between its marks, so its centre is a mean and needn't be a level. Weight in a distant band can pull a mark far out, and the centre too.", "Densities of states are of both spins, and are converged to about 5%, except beside narrow peaks and in dips. Those at the Fermi level are averaged over about 0.1 eV, so beside a steep edge they take in its tail.", "The rest of the states lies in shells that aren't named, such as most elements' outer s, or in no orbital, as between the atoms. Most metals' empty p shells aren't projected on, so their neighbours' counts and shares take in part of that weight.", "These states are calculated without spin–orbit coupling, which would split Pt 5d and Ta 5d."], "values": {"filled_shells": {"Ta 5d": {"electrons_per_atom": 4.0, "centre_eV": -1.69, "lower_mark_eV": -3.7, "upper_mark_eV": -0.3}, "Nb 4d": {"electrons_per_atom": 4.2, "centre_eV": -1.72, "lower_mark_eV": -3.6, "upper_mark_eV": -0.3}, "Pt 5d": {"electrons_per_atom": 8.7, "centre_eV": -4.23, "lower_mark_eV": -4.8, "upper_mark_eV": -2.2}}, "states_at_the_fermi_level_per_eV_per_atom": 1.04, "mean_states_per_eV_per_atom_in_ranges_from_the_fermi_level": {"−1.5 to 0 eV": 1.36, "−0.3 to 0 eV": 1.34, "0 to 0.3 eV": 0.86, "0 to 1.5 eV": 0.67}, "shares_at_the_fermi_level_percent": {"Nb 4d": 79, "Ta 5d": 6, "Pt 5d": 1, "the rest": 14}, "states_at_the_fermi_level_per_eV_per_atom_of_its_element": {"Ta 5d": 0.98, "Nb 4d": 0.93, "Pt 5d": 0.25}}, "structure": {"cell": {"a": 6.564, "b": 9.434, "c": 9.165}, "sites": [["Ta", "2a", 0, 0, 0], ["Nb", "2c", 0.5, 0, 0.5], ["Nb", "2d", 0, 0, 0.5], ["Nb", "4e", 0.25, 0.25, 0], ["Nb", "4f", 0.25, 0.25, 0.5], ["Nb", "8n", 0, 0.2499, 0.2467], ["Nb", "8o", 0.2476, 0, 0.2494], ["Pt", "2b", 0.5, 0, 0]], "relaxed_in": "r²SCAN", "starting_structure": "a calculated one from the Alexandria database"}, "ground_state": {"method": "r²SCAN", "program": "our DFT code", "energy_above_hull_meV_per_atom": 14, "magnetic_order": "none"}, "notes_on_the_results": {"notes": ["Within 1.5 eV of the Fermi level the density of states, per eV and atom and averaged over about 0.1 eV, is highest (1.62) at −0.40 eV. It stays above half of that from −1.88 to +0.18 eV, which reaches beyond those 1.5 eV. Within 1.5 eV of the Fermi level it is lowest (0.45) at +1.45 eV."]}, "run_times": {"this_property": ["Our DFT code, r²SCAN single point with density of states (16 atoms, 196 k-points, 1,008-point k-mesh for the density of states): 43 s on 16 vCPUs (AMD EPYC)."]}}